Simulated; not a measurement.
{"formula": "CuGaCr4S8", "space_group": "F-43m", "property": "lattice thermal conductivity", "of": {"temperature_K": 300}, "method": {"name": "the phonons' Boltzmann equation with three-phonon, four-phonon and isotope scattering but none by spins, and wave-like tunnelling between branches, on forces from r²SCAN", "program": "The DFT code, phono3py 4.13 and FourPhonon 1.3, with our own scripts for the force constants", "known_error": "In our test of r²SCAN near 300 K on 44 crystals that are bonded in three dimensions, it lay typically 13% above single crystals' measured values and 50% above polycrystals', and one in ten was off by a factor of 2. None of those was a metal or a magnet, or held hydrogen."}, "notes": ["The conductivity is a mean over directions, for the perfect lattice as it is at 0 K, whether or not that survives to this temperature.", "The force constants were fitted to the forces in 28 randomly displaced supercells, with Born charges found by perturbation theory with PBEsol+U, on the crystal as relaxed in that, with a U of 2.8 eV on Cr.", "The strongest bonds set the cubic forces' share, which says little of a loosely held atom.", "The carriers' medians are weighted by the heat that each mode carries, and that of the free path needn't be the product of the other two. These medians follow whichever modes still carry the heat, so more scattering can raise them.", "Branches are counted from the lowest at each wavevector.", "The phonons' mesh has 729 wavevectors, and a listed mode's share of the heat is that of all its equivalent wavevectors together. The modes nearest Γ also stand for the longer waves that the mesh misses, so their shares, and those of the lowest frequencies, depend on the mesh.", "Tunnelling between branches is in the conductivity, and is left out of the shares of the heat and of the medians.", "The crystal is taken as perfectly ordered, and any mixing of its elements on one kind of site, as in a solid solution, would usually lower the conductivity, and greatly if their masses differ widely.", "An element's sites are numbered in the order in which the structure lists them.", "The heat capacity and the diffusivity too are the vibrations' alone.", "Wavevectors q are in the reciprocal axes of the conventional cell.", "The remaining notes are on the crystal's structure and ground state.", "r²SCAN can choose the wrong magnetic order, or give one to a crystal that really has none."], "caution": "The crystal's structure or ground state is in some doubt; see the notes after the results.", "values": {"conductivity_W_per_m_K": 17, "isotopically_pure_conductivity_W_per_m_K": 17, "conductivity_in_100_nm_grains_W_per_m_K": 6.3, "frequency_below_which_heat_is_carried_in_100_nm_grains_cm-1": {"50%": 77, "90%": 171}, "percent_of_heat_by_the_lowest_three_branches_in_100_nm_grains": 72, "lattice_thermal_diffusivity_mm2_per_s": 8.0, "isochoric_heat_capacity_MJ_per_m3_K": 2.07, "heat_carriers": {"median_free_path_nm": 200, "median_speed_km_per_s": 3.2, "median_lifetime_ps": 60, "percent_of_heat_capacity_that_carries_half_the_heat": 0.53}, "frequency_below_which_heat_is_carried_cm-1": {"50%": 50, "90%": 135}, "percent_of_heat_by_frequency_cm-1": {"0 to 40": 29, "40 to 60": 31, "60 to 80": 17, "80 to 100": 10, "100 to 120": 2, "120 to 140": 1, "140 to 160": 4, "160 to 180": 2, "over 180": 4}, "percent_of_heat_by_branch": {"1": 32, "2": 38, "3": 18, "4": 1, "5": 0, "6": 0, "7 to 42": 11}, "modes_that_carry_the_most_heat": [{"branch": 3, "at": "q = (1/9, 1/9, 1/9)", "equivalent_wavevectors": 8, "frequency_cm-1": 42, "speed_km_per_s": 6.4, "lifetime_ps": 82, "percent_of_heat": 6.8}, {"branch": 1, "at": "q = (1/9, 1/9, 1/9)", "equivalent_wavevectors": 8, "frequency_cm-1": 21, "speed_km_per_s": 3.3, "lifetime_ps": 290, "percent_of_heat": 6.2}, {"branch": 2, "at": "q = (1/9, 1/9, 1/9)", "equivalent_wavevectors": 8, "frequency_cm-1": 21, "speed_km_per_s": 3.3, "lifetime_ps": 290, "percent_of_heat": 6.2}, {"branch": 1, "at": "q = (2/9, 0, 0)", "equivalent_wavevectors": 6, "frequency_cm-1": 26, "speed_km_per_s": 3.5, "lifetime_ps": 300, "percent_of_heat": 5.1}, {"branch": 2, "at": "q = (2/9, 0, 0)", "equivalent_wavevectors": 6, "frequency_cm-1": 26, "speed_km_per_s": 3.5, "lifetime_ps": 300, "percent_of_heat": 5.1}, {"branch": 2, "at": "q = (1/3, 1/9, 1/9)", "equivalent_wavevectors": 24, "frequency_cm-1": 42, "speed_km_per_s": 3.2, "lifetime_ps": 100, "percent_of_heat": 4.7}, {"branch": 2, "at": "q = (2/9, 2/9, 0)", "equivalent_wavevectors": 12, "frequency_cm-1": 37, "speed_km_per_s": 3.5, "lifetime_ps": 150, "percent_of_heat": 4.3}, {"branch": 1, "at": "q = (1/3, 1/9, 1/9)", "equivalent_wavevectors": 24, "frequency_cm-1": 42, "speed_km_per_s": 3.4, "lifetime_ps": 70, "percent_of_heat": 3.6}], "heat_capacity_weighted_anharmonic_linewidth_percent_of_frequency": 0.72, "cubic_forces_at_classical_thermal_displacements_percent_of_harmonic": 16, "four_phonon_percent_of_heat_carrying_phonons_scattering": 6, "tunnelling_percent_of_conductivity": 1}, "structure": {"cell": {"a": 9.942}, "sites": [["Cu", "4a", 0, 0, 0], ["Ga", "4c", 0.25, 0.25, 0.25], ["Cr", "16e", 0.6283, 0.6283, 0.6283], ["S", "16e", 0.3831, 0.3831, 0.3831], ["S", "16e", 0.8669, 0.8669, 0.8669]], "relaxed_in": "r²SCAN", "starting_structure": "a calculated one from the Materials Project"}, "ground_state": {"method": "r²SCAN", "program": "dft", "energy_above_hull_meV_per_atom": 0, "magnetic_order": "antiferromagnetic"}, "notes_on_the_results": {"notes": ["The forces are those of the antiferromagnetic state that was calculated, at 0 K. Its spins then have less symmetry than the crystal, so the fit averages the force constants over their domains, and misses the harmonic forces by 2.8%. Heat that the spins carry is left out, and so is their scattering of phonons. That scattering would lower the lattice's part, above all where the spins are disordered. In our test at 300 K, MnF₂, MnO and MnTe, and NiO and Fe₂O₃ with a U, came out at 0.7 to 1.4 times their measured conductivities, but Cr₂O₃ at 3.4 times.", "The conductivity would be 6% higher without four-phonon scattering, and unchanged in the relaxation-time approximation.", "Our own correction for the longest sound waves, which phono3py's mesh samples poorly, gives 16% of the conductivity.", "The grains' walls are taken to scatter every phonon. The conductivity in grains includes 0.17 W/(m K) of tunnelling, which was calculated again with the walls' scattering added to the modes' widths.", "By the fitted force constants, the lowest optical mode at Γ is 122 cm⁻¹, with 77% of its kinetic energy on Cu and 13% on S; and the lowest mode of the waves that double the cell, at L, is 79 cm⁻¹, moving the atoms mostly across the wavevector, with 41% of its kinetic energy on S (24% on S2 and 17% on S1), 38% on Cr and 16% on Cu. A mode can be low because its atoms are heavy, so these shares needn't show which atom is held most loosely.", "A separate calculation of its harmonic spectrum, by frozen waves, found no imaginary mode at its own wavevectors.", "The remaining notes are on the crystal's structure and ground state.", "Without a U, the gap in r²SCAN of a compound with moments on an open d shell can be several times too narrow."]}, "run_times": {"this_property": ["Drawing of randomly displaced supercells: 2 s on 4 vCPUs (Intel Xeon).", "r²SCAN single point, 32 runs (spin-polarised): from 25 s (84 atoms, 4 k-points) to 3.4 min (140 atoms, 12 k-points) on 16 vCPUs (AMD EPYC), summing to 37 min.", "PBEsol+U single point (28 atoms, 36 k-points, spin-polarised): 35 s on 4 vCPUs (AMD EPYC).", "PBEsol+U single point, 2 runs (28 atoms, spin-polarised): 20 s (96 k-points) and 24 s (128 k-points) on 16 vCPUs (AMD EPYC).", "PBEsol+U relaxation (28 atoms, 36 k-points, spin-polarised, 5 steps): 23 s on 16 vCPUs (AMD EPYC).", "PBEsol+U single point with band energies, 2 runs (28 atoms, 96 k-points, spin-polarised): 23 s (bands at 3 k-points) and 42 s (bands at 39 k-points) on 16 vCPUs (AMD EPYC).", "PBEsol+U DFPT permittivity and Born charges with their ground state (28 atoms, 64 k-points, further k-points of its own for the field's response, spin-polarised): 2.2 min on 16 vCPUs (AMD EPYC).", "phono3py and FourPhonon, phonon Boltzmann transport with three-phonon scattering and randomly sampled four-phonon processes, after a fit of force constants to given forces (14 atoms, 729 three-phonon q-points): 1.8 min on 16 vCPUs (Intel Xeon).", "Together these used 11 vCPU-hours."]}}